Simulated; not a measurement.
{"formula": "Ca3BiTe", "space_group": "Cmce", "property": "relaxed structure and formation energy", "method": {"name": "r²SCAN+rVV10", "program": "our DFT code"}, "notes": ["A learned potential took the relaxation's first steps, and DFT finished it. No distortion of lower symmetry was looked for, except any that an order of spins or orbitals brings, so the crystal may be unstable against one.", "The values with spin–orbit coupling rest on a further run, with no atom moved. All the others leave it out. In our tests on six compounds, our DFT code and VASP differed by 0.01 eV per atom on average in the coupling's effect on the formation energy.", "The hull is built from a list of measured and predicted phases of these elements, in the same method. Most of those were relaxed by a learned potential and then loosely by DFT, which in a few left the potential's cell as it was.", "Without spin–orbit coupling, which lowers free atoms of Tl, Pb, Bi and Po, the cohesive energy is too high.", "A label such as Ca1 counts that element's sites, in the structure's order.", "The formation energy is relative to fcc Ca, rhombohedral Bi and trigonal Te.", "Our list of phases has no other structure of this formula, so none was compared.", "Without spin–orbit coupling, the gap in r²SCAN+rVV10 of a compound of Pb, Bi or Po can be far wider than the real one, as it is in PbTe and Bi₂Te₃."], "caution": "Some of these results are doubtful; see the notes after them.", "structure": {"cell": {"a": 13.375, "b": 11.396, "c": 8.55}, "sites": [["Ca", "8f", 0, 0.0767, 0.2186], ["Ca", "16g", 0.1506, 0.1507, 0.5862], ["Bi", "8e", 0.25, 0.0992, 0.25], ["Te", "8f", 0, 0.182, 0.883]], "relaxed_in": "r²SCAN+rVV10", "before_relaxation": {"source": "a calculated one from the Alexandria database", "space_group": "Cmce", "cell": {"a": 13.589, "b": 11.439, "c": 8.661}, "sites": [["Ca", "8f", 0, 0.0767, 0.2192], ["Ca", "16g", 0.15, 0.1508, 0.5855], ["Bi", "8e", 0.25, 0.0995, 0.25], ["Te", "8f", 0, 0.1821, 0.8833]]}}, "values": {"formation_energy_eV_per_atom": -1.25, "energy_above_hull_meV_per_atom": 83, "cohesive_energy_eV_per_atom": 3.59, "band_gap_eV": 0.35, "gap_is_direct": false, "least_direct_gap_eV": 0.59, "density_g_per_cm3": 4.66, "volume_Å3_per_atom": 32.58, "magnetic_order": "none", "formation_energy_with_spin_orbit_eV_per_atom": -1.232, "band_gap_with_spin_orbit_eV": 0.34, "least_direct_gap_with_spin_orbit_eV": 0.59, "dimensions_of_bonding": 3, "is_polar": false, "nearest_neighbours_Å": {"Ca–Te": 3.07, "Ca–Bi": 3.22}, "neighbours": {"Ca1": "3 Te (1 at 3.07, 1 at 3.09 and 1 at 3.11 Å), 2 Bi at 3.36 Å and 6 Ca (2 at 3.68, 2 at 3.83 and 2 at 3.87 Å)", "Ca2": "3 Bi (1 at 3.22 and 2 at 3.44 Å), 2 Te at 3.26 and 3.27 Å and 6 Ca at 3.68 to 3.87 Å", "Bi": "8 Ca (2 at 3.22, 2 at 3.36 and 4 at 3.44 Å)", "Te": "7 Ca at 3.07 to 3.27 Å"}, "lowest_mixture_of_other_formulas": [{"formula": "Ca2Bi", "space_group": "I4/mmm", "share_of_atoms": 0.6, "formation_energy_eV_per_atom": -0.938, "structure_is_from": "the Materials Project"}, {"formula": "CaTe", "space_group": "Fm-3m", "share_of_atoms": 0.4, "formation_energy_eV_per_atom": -1.927, "structure_is_from": "the Materials Project"}], "energy_above_that_mixture_meV_per_atom": 83}, "notes_on_the_results": {"notes": ["With a gap as narrow as this crystal's, r²SCAN+rVV10 can put the wrong valley lowest, as it does in Ge.", "Through its 3 Te, Ca1 shares edges with 3 Ca, and corners with 12 Ca (Ca–Te–Ca 71 to 140°). Through its 2 Te, Ca2 shares edges with 2 Ca, and corners with 8 Ca (Ca–Te–Ca 71 to 149°). That count leaves out Bi.", "No moments survive from a start with parallel spins.", "The band gap is indirect, from Γ to a point near k = (1, 0, 0.48). The least direct gap lies at Γ. Here k is in the reciprocal axes of the conventional cell.", "Spin–orbit coupling changes the gap by at most a third, and on average narrows the direct gaps by under a third of the least one, so the bands are taken not to be inverted by it."], "on_the_method": {"known_error": "On compounds with a large volume per atom in our tests, it missed measured formation enthalpies by 0.06 eV per atom and volumes by 1.7% on average. Its competing phases and elements may have used any of our builds. Put on one zero, their energies agreed within 0.13 meV per atom in nine of ten, but about one magnetic run in fifty ended in another state."}}, "run_times": {"relaxation_and_ground_state": ["The learned potential PET-MAD, first guess at the structure, which DFT may not use (20 atoms): 10 s on 4 vCPUs (Intel Xeon).", "Our DFT code, r²SCAN+rVV10 single point, 3 runs (20 atoms): from 10 s (3×3×3 k-mesh, spin-polarised) to 12 s (72 k-points) on 16 vCPUs (AMD EPYC), summing to 32 s.", "Our DFT code, r²SCAN+rVV10 single point, 2 runs (20 atoms, 3×3×3 k-mesh): 17 s (light settings) and 23 s on 4 vCPUs (AMD EPYC).", "Our DFT code, r²SCAN+rVV10 relaxation (20 atoms, 32 k-points, 5 steps): 17 s on 16 vCPUs (AMD EPYC).", "Our DFT code, r²SCAN+rVV10 single point with band energies, 2 runs (20 atoms, 36 k-points): 13 s (bands at 15 k-points) and 25 s (bands at 56 k-points) on 16 vCPUs (AMD EPYC).", "Our DFT code, r²SCAN+rVV10+SOC single point with band energies, 2 runs (20 atoms, 3×3×3 k-mesh): 34 s (with a search for the band edges over many further k-points) and 37 s (bands at 13 k-points) on 16 vCPUs (AMD EPYC).", "Together these used 45 vCPU-minutes."]}}